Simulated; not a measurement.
{"formula": "SmDy3S6", "space_group": "P2_1/m", "property": "effective masses", "method": {"name": "r²SCAN without spin–orbit coupling or phonons, as the bare bands' conductivity masses, averaged over each edge's carriers at 300 K", "program": "Our DFT code and BoltzTraP2 26.3.1", "known_error": "We have no test with 4f electrons in the core, and in our tests against HSE06 with spin–orbit coupling, r²SCAN's mean masses were 8% off for the electrons of 12 semiconductors and 13% off for the holes of nine, which were mostly too light."}, "notes": ["A carrier's mass is the harmonic mean over directions.", "The distance to the next band is the least at one k-point, among the states within 0.1 eV of the edge.", "Real 4f levels, which are left out, can lie within the gap, and then take the place of a band edge.", "The remaining notes are on the crystal's structure and ground state.", "Sm and Dy are calculated as trivalent, with their 4f electrons held in the core, so those moments and levels are left out. Their PAW files are pslibrary's, regenerated with an added f projector that was set by agreement with VASP.", "Sm's empty 4f level may really lie below the conduction band, and narrow the gap.", "The gap in r²SCAN is typically 20 to 30% too narrow, by our tests."], "structure": {"cell": {"a": 11.036, "b": 3.964, "c": 11.311, "beta": 108.71}, "sites": [["Sm", "2e", 0.0468, 0.25, 0.1926], ["Dy", "2e", 0.1613, 0.25, 0.5852], ["Dy", "2e", 0.4368, 0.25, 0.3319], ["Dy", "2e", 0.6814, 0.25, 0.0029], ["S", "2e", 0.1145, 0.25, 0.9628], ["S", "2e", 0.3966, 0.25, 0.561], ["S", "2e", 0.4776, 0.25, 0.1121], ["S", "2e", 0.7402, 0.25, 0.7744], ["S", "2e", 0.8061, 0.25, 0.2511], ["S", "2e", 0.9181, 0.25, 0.5963]], "relaxed_in": "r²SCAN", "starting_structure": "a calculated one from the Alexandria database"}, "values": {"electron_mass_mₑ": 0.74, "electron_masses_by_direction_mₑ": {"along b": 0.42, "at 3° from the normal to the ab plane": 0.93, "at 3° from a": 1.8}, "electron_density_of_states_mass_mₑ": 0.87, "effective_density_of_conduction_states_at_300_K_per_cm3": 2e+19, "conduction_bottom_at": "Γ", "distance_to_the_next_conduction_band_eV": 0.59, "hole_mass_mₑ": 0.75, "hole_masses_by_direction_mₑ": {"at 2° from [10−1]": 0.35, "along b": 1.5, "at 3° from [101]": 2.0}, "hole_density_of_states_mass_mₑ": 1.0, "effective_density_of_valence_states_at_300_K_per_cm3": 2.6e+19, "valence_top_at": "Γ", "distance_to_the_next_valence_band_eV": 0.35}, "ground_state": {"method": "r²SCAN", "program": "our DFT code", "energy_above_hull_meV_per_atom": 0, "magnetic_order_without_4f_moments": "none"}, "run_times": {"this_property": ["Our DFT code, r²SCAN single point with band energies, 6 runs (20 atoms, 20 k-points): from 14 s (bands at 39 k-points) to 45 s (bands at 320 k-points) on 16 vCPUs (Intel Xeon), summing to 2.6 min.", "BoltzTraP2, band interpolation and Boltzmann transport (20 atoms, 4 bands, 588 irreducible k-points): 17 s on 4 vCPUs (AMD EPYC).", "Together these used 43 vCPU-minutes."]}}